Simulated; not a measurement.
{"formula": "C30H26Co3O16", "space_group": "P-1", "property": "refractive index and optical absorption", "method": {"name": "r²SCAN+rVV10 by independent particles, moved to HSE06's gap, without excitons, local fields, phonons or spin–orbit coupling", "program": "dft", "known_error": "We have no test on magnets, and in our tests on 54 other crystals with direct gaps over 1.2 eV, it missed the refractive index measured below the gap by 3% on average."}, "notes": ["The onsets share the error of HSE06's gap. In our tests on 44 magnetic insulators of 3d metals, HSE06 missed the measured gap, mostly an edge of absorption, by 0.7 eV on average, and was usually too wide.", "Coordinates of k are in the reciprocal axes of the conventional cell.", "The remaining notes are on the crystal's structure and ground state.", "Without a U, the gap in r²SCAN+rVV10 of a compound with moments on an open d shell can be several times too narrow.", "r²SCAN+rVV10 can choose the wrong magnetic order, or give one to a crystal that really has none."], "caution": "Some of these results are doubtful; see the notes after them.", "values": {"refractive_index_at_long_wavelengths": 1.73, "electronic_permittivity": 2.99, "refractive_index_at_589_nm": 1.78, "refractive_index_at_589_nm_by_polarisation": {"at 49° from b": 1.67, "at 5° from a": 1.81, "at 35° from c": 1.85}, "birefringence_at_long_wavelengths": 0.163, "birefringence_at_589_nm": 0.18, "abbe_number": 16, "onset_of_direct_absorption_at_1_per_μm_eV": 2.95, "onset_above_band_gap_eV": 0.02, "onset_of_direct_absorption_at_10_per_μm_eV": 3.96, "direct_absorption_at_589_nm_per_μm": 0, "efficiency_of_an_ideal_solar_cell_0.5_μm_thick_by_direct_absorption_percent": 4.6}, "structure": {"cell": {"a": 6.53, "b": 10.073, "c": 12.24, "alpha": 74.55, "beta": 75.76, "gamma": 86.04}, "sites": [["Co", "1a", 0, 0, 0], ["Co", "2i", 0.4833, 0.0905, 0.0814], ["H", "2i", 0.1144, 0.6275, 0.4929], ["H", "2i", 0.1055, 0.1267, 0.1756], ["H", "2i", 0.1131, 0.2973, 0.3394], ["H", "2i", 0.2003, 0.3669, 0.0553], ["H", "2i", 0.2022, 0.0201, 0.27], ["H", "2i", 0.2562, 0.8834, 0.1136], ["H", "2i", 0.3073, 0.5543, 0.1228], ["H", "2i", 0.2778, 0.2212, 0.92], ["H", "2i", 0.3225, 0.4283, 0.6669], ["H", "2i", 0.4322, 0.6095, 0.7428], ["H", "2i", 0.4298, 0.1567, 0.3628], ["H", "2i", 0.5088, 0.2744, 0.875], ["H", "2i", 0.5111, 0.0787, 0.5599], ["C", "2i", 0.0005, 0.5755, 0.2332], ["C", "2i", 0.0233, 0.3083, 0.5179], ["C", "2i", 0.0738, 0.6831, 0.2763], ["C", "2i", 0.0699, 0.2666, 0.6273], ["C", "2i", 0.0859, 0.4123, 0.1154], ["C", "2i", 0.1227, 0.6343, 0.8467], ["C", "2i", 0.1459, 0.5177, 0.1536], ["C", "2i", 0.1517, 0.2675, 0.4237], ["C", "2i", 0.1887, 0.7482, 0.8882], ["C", "2i", 0.2081, 0.4722, 0.7285], ["C", "2i", 0.2443, 0.1804, 0.6423], ["C", "2i", 0.2701, 0.5744, 0.77], ["C", "2i", 0.2759, 0.118, 0.7618], ["C", "2i", 0.3304, 0.1871, 0.4373], ["C", "2i", 0.3759, 0.1439, 0.5463], ["O", "2i", 0.046, 0.8329, 0.9189], ["O", "2i", 0.1285, 0.1413, 0.8453], ["O", "2i", 0.2198, 0.1114, 0.2179], ["O", "2i", 0.2593, 0.7219, 0.2444], ["O", "2i", 0.2841, 0.9618, 0.046], ["O", "2i", 0.3794, 0.7533, 0.8886], ["O", "2i", 0.3939, 0.2512, 0.9449], ["O", "2i", 0.4367, 0.0464, 0.774]], "relaxed_in": "r²SCAN+rVV10", "starting_structure": "a measured one from the Crystallography Open Database"}, "ground_state": {"method": "r²SCAN+rVV10", "program": "dft", "energy_above_hull_meV_per_atom": 168, "magnetic_order": "ferrimagnetic", "kind_of_order_is_decided_in_this_method": false}, "notes_on_the_results": {"notes": ["Every transition is moved up by 1.77 eV, which makes the least direct gap 2.95 eV, as in HSE06. That is also its band gap, to within 0.02 eV.", "The transition across r²SCAN+rVV10's least direct gap, at the zone-boundary point k = (0.5, 0, 0.5), is weak: its Kane energy 2|p|²/m is 0.04 eV, as a mean over polarisations. That is summed over the 2 transitions within about 0.03 eV of the lowest. The first transition at that point whose mean Kane energy is 1 eV or more lies 2.29 eV higher.", "Some polarisation reaches 1 per μm at 2.95 eV, and at 3.18 eV all of them do, a spread of 0.23 eV. The first polarisation lies at 33° from a and the last at 38° from a, 67° apart.", "Up to 10 eV, the mean ε₂, smoothed by 0.1 eV, has 6 peaks, of which the lowest in energy and the most prominent are 0.56 at 3.2 eV, 3.0 at 5.4 eV, 2.5 at 6.3 eV and 3.6 at 7.1 eV.", "Sunlight (AM1.5G) offers 2.2 mA/cm² above the band gap of 2.94 eV, of which a film 500 nm thick on a mirror, with no reflection at its front, absorbs 1.9. With only the radiative loss of a perfect absorber with that gap, a film's efficiency would be 4.6%. That is as uncertain as the absorption near the edge.", "The shift exceeds the gap that it corrects, so the strength of the absorption near the edge is uncertain. Where that absorption is strong, the index is uncertain too, even at long wavelengths. In a magnet one shift for all transitions is crude, and those within an ion's own shell, which colour many such crystals, are missing. Local fields would lower the index and the absorption most for light polarised perpendicular to its layers. In our tests on four layered semiconductors, that index less the one within the layers was 0.2 to 0.6 too high, so a large birefringence may be half the real one, and a small one many times too small or of the wrong sign.", "The remaining notes are on the crystal's structure and ground state.", "Its volume ends 5% smaller than in the measured structure from which it began. The calculation leaves out thermal and zero-point expansion.", "The magnetic order is undecided, since the lowest states are too close to rank with confidence."]}, "run_times": {"this_property": ["HSE06 single point with band energies (75 atoms, 12 k-points, bands at 4 k-points, spin-polarised): 2.3 min on 32 vCPUs (AMD EPYC).", "r²SCAN+rVV10 single point with independent-particle optics (75 atoms, 60 k-points, 30-point k-mesh for the optics, 345 bands, k·p interpolation between the k-points, spin-polarised): 4.7 min on 16 vCPUs (AMD EPYC).", "r²SCAN+rVV10 single point with independent-particle optics (75 atoms, 60 k-points, 1 k-point for the optics, 105 empty bands, spin-polarised): 9.3 min on 32 vCPUs (Intel Xeon).", "Together these used 7.4 vCPU-hours."]}}